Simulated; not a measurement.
{"material": "amorphous Si₉₃Ca₇ oxynitride with 51% N", "family": "silicate glasses and oxynitrides", "design": {"base": "Si", "second": "Ca", "second_percent": 7, "third": null, "third_percent": 0, "fourth": null, "fourth_percent": 0, "nitrogen": 51}, "nominal_atomic_percent": {"Ca": 2.76, "N": 30.9, "O": 29.69, "Si": 36.65}, "method": "One cell of this glass, which learned potentials quenched from the melt and DFT then relaxed. One cell's values scatter about the glass's. Springs kept the hot anions from pairing. So fast a quench leaves more disorder than a real glass has, and the composition may really crystallise or unmix. VASP then calculated the cells in r²SCAN+rVV10 at one k-point, without spin. A cell counts as relaxed if no force is over 0.15 eV/Å. A learned potential proposes how the ions follow a strain or a field, and directions in which it slides are pinned. That can leave one cell's modulus a fifth too high. The moduli are Voigt's averages, an upper bound. Neighbours are counted within 1.32 times the cation's usual distance to its three nearest anions, and their means are over the cations. The mean bond length averages each kind of bond's median. The formation energy is from the elements' crystals and molecules, whose runs had their own cutoff and k-meshes, with no correction. The electrons' responses are plain r²SCAN's. The spectrum is of independent electrons on a finer mesh, with the empty bands raised by HSE06's shift. Tauc's line is fitted where α is 30,000 to 200,000 per cm, and no gap is given where it ends well below the cells' lowest transitions. The index is at 633 nm, from ε∞ in a finite field, with that spectrum's dispersion.", "check_against_measurements": {"summary": "Against measurements on dense films and bulk glasses of oxides and oxynitrides, this method's mean error, and its root-mean-square error in a change, were: density 1% low and 5% (45 cases); Young's modulus 18% low and 21% (29 cases); index 1% high and 3% (34 cases); dielectric constant κ 3% low and 37% (76 cases); Tauc gap 13% low and 23% (31 cases, and 1 with no value). Over amorphous materials of all sorts, they were 1% high and 2% for 50 bond lengths, and 1% high and 13% for 53 coordination numbers. No formation energy or thermal conductivity was compared.", "properties": {"density": {"bar": "met", "least_change_taken_as_resolved": "12%"}, "Young's modulus": {"bar": "missed, with an error in a change of 21% (23% among films), against a bar of 11% and 64% for predicting no change", "least_change_taken_as_resolved": "26%"}, "refractive index": {"bar": "missed, with an error in a change of 4.1% among films, against a bar of 3.5% and 19% for predicting no change", "least_change_taken_as_resolved": "7%"}, "dielectric constant κ": {"bar": "missed, with an error in a change of 37% (45% among films), against a bar of 15% and 90% for predicting no change", "least_change_taken_as_resolved": "57%"}, "Tauc gap": {"bar": "missed, with an error in a change of 23%, against a bar of 9% and 39% for predicting no change", "least_change_taken_as_resolved": "26%"}, "mean bond length": {"bar": "missed, with an error in a change of 2.7% among films, against a bar of 2% and 22% for predicting no change", "least_change_taken_as_resolved": "4%"}, "mean coordination number": {"bar": "missed, with an error in a change of 13% (15% among films), against a bar of 10% and 69% for predicting no change", "least_change_taken_as_resolved": "17%"}}}, "atoms_in_the_cell": {"Ca": 3, "N": 32, "O": 31, "Si": 38}, "density_g_per_cm3": 2.592, "youngs_modulus_gpa": 126.573, "mean_coordination": 4.024, "mean_bond_length_angstrom": 1.76, "formation_energy_ev_per_atom": -1.909, "static_dielectric_constant": 6.164, "refractive_index": 1.74, "tauc_gap_ev": 4.959, "bulk_modulus_gpa": 90.044, "shear_modulus_gpa": 50.0, "electronic_dielectric_constant": 2.963, "hse06_gap_between_levels_at_gamma_ev": 4.338, "failures": [], "structure_from_the_learned_potential": {"cubic_cell_side_angstrom": 11.104, "positions_angstrom": {"Ca": [[5.999, 3.22, 0.169], [9.017, 1.209, 2.456], [1.581, 3.344, 8.471]], "N": [[5.737, 8.49, 9.244], [6.057, 4.612, 3.599], [3.605, 9.807, 7.938], [5.593, 5.644, 9.173], [6.217, 9.122, 3.54], [3.561, 4.364, 8.472], [4.71, 8.24, 1.641], [5.925, 4.494, 6.644], [0.871, 10.317, 0.243], [3.848, 4.406, 4.79], [2.286, 8.182, 1.313], [10.09, 2.143, 8.754], [5.409, 0.194, 9.746], [10.297, 8.144, 2.131], [5.638, 0.504, 7.076], [10.314, 5.687, 3.362], [6.046, 2.386, 4.719], [8.861, 10.071, 3.39], [9.67, 6.487, 0.423], [8.314, 5.836, 5.446], [1.832, 2.792, 6.064], [10.523, 10.322, 8.765], [10.013, 8.011, 6.648], [3.282, 6.141, 10.832], [2.097, 3.625, 11.05], [7.539, 6.73, 7.604], [4.361, 0.073, 5.042], [2.732, 10.679, 2.559], [8.598, 3.361, 3.791], [4.141, 1.685, 0.618], [9.554, 0.7, 0.039], [3.651, 9.99, 10.77]], "O": [[1.539, 4.324, 3.79], [1.16, 8.575, 7.169], [0.008, 10.868, 2.709], [7.202, 0.078, 4.979], [8.262, 3.885, 7.479], [5.879, 10.57, 1.221], [1.78, 0.172, 5.137], [5.113, 8.882, 6.042], [0.827, 5.654, 9.952], [3.275, 7.037, 8.155], [10.418, 7.592, 9.169], [9.742, 5.038, 9.11], [10.687, 0.828, 6.34], [8.281, 3.092, 10.141], [7.758, 0.931, 8.868], [1.04, 6.58, 5.301], [3.463, 8.661, 3.984], [5.797, 2.744, 8.801], [3.79, 5.826, 2.272], [9.407, 9.185, 10.876], [2.954, 2.047, 3.686], [1.396, 1.592, 1.429], [0.242, 8.954, 4.471], [1.792, 8.549, 9.585], [1.002, 5.793, 1.405], [6.952, 2.411, 1.957], [5.05, 6.783, 4.502], [1.345, 1.014, 7.901], [7.494, 8.274, 1.234], [10.541, 4.452, 5.459], [7.772, 8.643, 5.556]], "Si": [[2.647, 2.334, 0.723], [6.302, 7.11, 8.678], [3.633, 7.026, 1.136], [7.591, 9.738, 4.36], [0.448, 5.263, 4.482], [6.162, 1.109, 8.572], [5.877, 0.884, 5.384], [4.694, 9.776, 9.37], [4.725, 0.151, 0.228], [1.209, 1.271, 6.197], [2.534, 3.343, 4.654], [9.085, 8.098, 0.899], [1.803, 5.23, 0.094], [4.603, 5.489, 3.637], [10.367, 9.457, 3.232], [4.536, 10.325, 6.58], [3.01, 0.459, 4.084], [8.448, 7.383, 6.251], [3.289, 9.06, 2.418], [2.568, 8.48, 8.158], [10.68, 6.456, 1.894], [10.383, 10.443, 10.597], [3.817, 5.861, 9.214], [1.258, 0.013, 1.725], [7.497, 5.156, 6.785], [5.428, 3.886, 5.13], [5.192, 4.174, 8.171], [5.006, 8.376, 4.5], [6.992, 3.184, 3.378], [2.15, 9.229, 11.018], [10.799, 0.767, 7.97], [9.135, 3.604, 8.784], [0.342, 7.969, 5.716], [10.398, 6.211, 10.005], [9.241, 4.744, 4.419], [6.181, 9.055, 1.832], [10.651, 8.727, 8.079], [8.869, 1.53, 9.914]]}}, "structure_relaxed_by_dft": {"cubic_cell_side_angstrom": 11.095, "positions_angstrom": {"Ca": [[5.994, 3.204, 0.184], [9.015, 1.195, 2.472], [1.594, 3.337, 8.437]], "N": [[5.731, 8.496, 9.226], [6.055, 4.606, 3.578], [3.598, 9.818, 7.933], [5.585, 5.653, 9.161], [6.205, 9.114, 3.547], [3.558, 4.362, 8.46], [4.693, 8.234, 1.638], [5.914, 4.506, 6.638], [0.867, 10.315, 0.245], [3.842, 4.402, 4.771], [2.271, 8.174, 1.314], [10.083, 2.148, 8.751], [5.391, 0.213, 9.742], [10.295, 8.131, 2.124], [5.655, 0.503, 7.075], [10.313, 5.677, 3.358], [6.054, 2.397, 4.722], [8.848, 10.051, 3.373], [9.651, 6.478, 0.419], [8.305, 5.833, 5.432], [1.844, 2.776, 6.052], [10.498, 10.318, 8.759], [10.017, 7.984, 6.642], [3.265, 6.144, 10.809], [2.116, 3.617, 11.027], [7.536, 6.727, 7.597], [4.364, 0.086, 5.05], [2.729, 10.67, 2.56], [8.6, 3.355, 3.792], [4.143, 1.684, 0.652], [9.556, 0.712, 0.06], [3.644, 9.983, 10.765]], "O": [[1.533, 4.3, 3.77], [1.167, 8.573, 7.153], [0.007, 10.856, 2.716], [7.205, 0.091, 4.96], [8.252, 3.869, 7.456], [5.88, 10.555, 1.223], [1.782, 0.157, 5.137], [5.101, 8.867, 6.045], [0.811, 5.618, 9.93], [3.261, 7.033, 8.134], [10.417, 7.589, 9.165], [9.696, 5.054, 9.088], [10.673, 0.829, 6.331], [8.272, 3.101, 10.141], [7.758, 0.925, 8.883], [1.07, 6.569, 5.291], [3.453, 8.656, 3.992], [5.806, 2.748, 8.796], [3.784, 5.81, 2.256], [9.384, 9.184, 10.875], [2.96, 2.04, 3.677], [1.385, 1.601, 1.441], [0.243, 8.938, 4.466], [1.786, 8.55, 9.571], [1.004, 5.792, 1.393], [6.958, 2.392, 1.957], [5.044, 6.768, 4.492], [1.341, 1.015, 7.899], [7.478, 8.241, 1.243], [10.544, 4.454, 5.462], [7.77, 8.656, 5.572]], "Si": [[2.645, 2.334, 0.738], [6.31, 7.114, 8.681], [3.616, 7.02, 1.129], [7.583, 9.732, 4.356], [0.461, 5.256, 4.471], [6.165, 1.11, 8.573], [5.884, 0.895, 5.386], [4.686, 9.781, 9.365], [4.718, 0.151, 0.24], [1.211, 1.261, 6.189], [2.536, 3.336, 4.642], [9.07, 8.088, 0.903], [1.8, 5.217, 0.084], [4.598, 5.479, 3.62], [10.358, 9.439, 3.228], [4.547, 10.32, 6.581], [3.016, 0.453, 4.084], [8.439, 7.377, 6.242], [3.271, 9.048, 2.424], [2.567, 8.484, 8.148], [10.67, 6.445, 1.887], [10.369, 10.439, 10.601], [3.808, 5.863, 9.194], [1.252, 0.018, 1.727], [7.492, 5.151, 6.776], [5.425, 3.895, 5.123], [5.189, 4.177, 8.167], [4.999, 8.361, 4.502], [6.996, 3.181, 3.373], [2.143, 9.223, 11.013], [10.782, 0.766, 7.967], [9.123, 3.603, 8.769], [0.354, 7.951, 5.71], [10.382, 6.202, 9.99], [9.24, 4.737, 4.418], [6.167, 9.039, 1.838], [10.637, 8.724, 8.073], [8.869, 1.537, 9.921]]}}, "run_times": ["melt and quench on the learned potential PET-MAD-S 1.6 (with VASP's single points, to correct its pressure), 6 runs (96 to 104 atoms): 6,716 to 7,611 s each on 4 vCPUs (AMD EPYC).", "r²SCAN+rVV10 relaxation in VASP, 6 runs (96 to 104 atoms): 230 to 406 s each on 16 vCPUs (AMD EPYC, Intel Xeon).", "r²SCAN response to a field in VASP, 4 runs (96 to 104 atoms): 1,003 to 1,874 s each on 16 vCPUs (AMD EPYC, Intel Xeon).", "r²SCAN+rVV10 force constants in VASP, 4 runs (96 to 104 atoms): 605 to 696 s each on 16 vCPUs (AMD EPYC).", "r²SCAN+rVV10 elastic constants in VASP, 6 runs (96 to 104 atoms): 673 to 894 s each on 16 vCPUs (AMD EPYC, Intel Xeon).", "HSE06 levels in VASP, 4 runs (96 to 104 atoms): 147 to 184 s each on 16 vCPUs (AMD EPYC).", "r²SCAN optical spectrum in VASP, 4 runs (96 to 104 atoms): 613 to 1,034 s each on 16 vCPUs (AMD EPYC)."]}